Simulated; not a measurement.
{"property": "how strain changes a point defect's energies", "host": "rock-salt ZrN", "formula": "ZrN", "defect": "Ta on a site of Zr", "symbol": "Ta_Zr", "method": "Plane-wave PAW DFT, in a supercell of 128 sites with 6×6×6 k-points, Methfessel–Paxton smearing of 0.2 eV and the defect's own symmetry, at 0 K and without vibrations, dispersion or spin–orbit coupling. It started on that site and was rattled and relaxed, and no other site was searched. PBEsol relaxed the atoms to 0.005 eV/Å without strain, and to 0.01 at each strain of the series. r²SCAN and RPBE each moved the atoms again, without strain. Each method has its own lattice and elastic constants, and its cutoff's middle is 510 eV in PBEsol, 570 eV in r²SCAN and 510 eV in RPBE. Each relaxed cell was searched for lower electronic states of that symmetry. A strained one starts from the unstrained structure and magnetic order, so another form may come lower under strain. Dipoles come from the stress less the perfect supercell's, averaged over the defect's own symmetry.", "known_error": "On about 4×4×4 k-points the main method (PBEsol, or RPBE in Fe, Co and Ni) missed 63 measured volumes of solutes and vacancies in elemental metals by just over 25% of their mean size on average, with every clear sign right, which narrowly fails a mark that was set beforehand. It was worst in iron and for both vacancies that were checked, whose contractions came out about twice the measured ones. No compound was checked. The series' departures from straight lines depend on the k-mesh, and are unsure.", "definitions": "Strain and stress are positive in tension. The conventional cell's a lies along x and its b in the plane of x and y, and tensors are listed as xx, yy, zz, yz, xz and xy. The elastic dipole is minus the formation energy's slope in the strain, with the atoms' chemical potentials fixed. The relaxation volume is that energy's slope in the pressure, where 1 Å³ is 6.24 meV/GPa. It's the crystal's change of volume at a fixed number of sites. An atom's listed neighbours are only its nearest, and may leave out bonds that are over about a tenth longer. Under biaxial strain the crystal is a film on the named plane with a free face, and under uniaxial stress a bar along the named direction with free sides, both by linear elasticity.", "notes": [], "host_crystal": {"space_group": "Fm-3m", "a_b_c_Å": {"PBEsol": [4.552, 4.552, 4.552], "r²SCAN": [4.586, 4.586, 4.586], "RPBE": [4.619, 4.619, 4.619]}, "volume_per_atom_Å3": {"PBEsol": 11.79, "r²SCAN": 12.06, "RPBE": 12.32}, "bulk_modulus_GPa": {"PBEsol": 269, "r²SCAN": 262, "RPBE": 237}, "elastic_constants_in_PBEsol_GPa": {"C11": 582, "C12": 112, "C44": 124}}, "structure_in_PBEsol": {"point_group_within_0.04_Å": "m-3m", "in_words": "One Ta has 6 N at 2.23 Å, and lies on a site of Zr, which in the perfect crystal has 6 neighbours at a mean 2.28 Å.", "nearest_atoms_Å": ["Ta 0.00 0.00 0.00", "N 2.23 0.00 0.00", "N 0.00 0.00 -2.23", "N 0.00 0.00 2.23", "N 0.00 -2.23 0.00", "N 0.00 2.23 0.00", "N -2.23 0.00 0.00"]}, "Bader_charges_and_volumes_in_PBEsol": "Ta +1.87 e and 12.0 Å³; the perfect host's N -1.87 e and 12.0 Å³; the perfect host's Zr +1.87 e and 11.6 Å³", "elastic_dipole_eV": {"PBEsol": [-5.3, -5.3, -5.3, 0.0, 0.0, 0.0], "r²SCAN": [-5.5, -5.5, -5.5, 0.0, 0.0, 0.0], "RPBE": [-4.8, -4.8, -4.8, 0.0, 0.0, 0.0]}, "relaxation_volume_Å3": {"PBEsol": -3.2, "r²SCAN": -3.4, "RPBE": -3.3}, "slopes_of_the_formation_energy": {"meV_per_%_of_biaxial_strain": {"(0 0 1)": {"PBEsol": 86, "r²SCAN": 87, "RPBE": 76}}, "meV_per_%_of_strain_under_uniaxial_stress": {"[1 0 0]": {"PBEsol": 36, "r²SCAN": 36, "RPBE": 31}}}, "agreement_of_the_methods": "Each of the defect's volumes and slopes has 3 methods. Of the 3 that aren't close to zero, they agree on every sign, and their range is a median 12% of the largest size.", "series_in_PBEsol": {"hydrostatic_pressure": {"volume_change_%": [-1.5, 0.0, 1.5], "pressure_GPa": [4.17, 0.0, -3.89], "defect": {"change_in_formation_energy_meV": [-81, 0, 79], "mean_distance_from_Ta_to_its_6_nearest_N_Å": [2.22, 2.23, 2.241]}}, "biaxial_strain_on_(0 0 1)": {"strain_%": [-2.0, -1.0, 0.0, 1.0, 2.0], "stress_GPa": [-14.84, -6.95, 0.0, 6.1, 11.43], "volume_change_per_unit_strain": 1.61, "defect": {"change_in_formation_energy_meV": [-182, -88, 0, 84, 164], "mean_distance_from_Ta_to_its_6_nearest_N_Å": [2.207, 2.219, 2.23, 2.242, 2.253]}}, "uniaxial_stress_along_[1 0 0]": {"strain_%": [-1.0, 0.0, 1.0], "stress_GPa": [-5.77, 0.0, 5.15], "volume_change_per_unit_strain": 0.68, "defect": {"change_in_formation_energy_meV": [-37, 0, 35], "mean_distance_from_Ta_to_its_6_nearest_N_Å": [2.226, 2.23, 2.235]}}}, "run_times": ["PBEsol relaxation, in the DFT code (128 atoms): 80 s on 32 vCPUs (AMD EPYC 9755).", "PBEsol relaxation and search for lower states of the perfect supercell, in the DFT code (128 atoms): 114 s on 32 vCPUs (Intel Xeon).", "PBEsol relaxation and search for lower states, in the DFT code, in which at least one calculation stopped for want of memory (128 atoms): 960 s on 32 vCPUs (Intel Xeon).", "PBEsol relaxation and search for lower states, in the DFT code (128 atoms): 905 s on 32 vCPUs (AMD EPYC).", "PBEsol relaxations and searches for lower states under strain of the perfect supercell, in the DFT code, 3 runs (128 atoms): 236 to 870 s each on 32 vCPUs (AMD EPYC, Intel Xeon).", "PBEsol relaxations and searches for lower states under strain, in the DFT code, in which at least one calculation stopped for want of memory, 3 runs (128 atoms): 412 to 635 s each on 32 vCPUs (AMD EPYC 9755).", "PBEsol relaxations and searches for lower states under strain, in the DFT code, 3 runs (128 atoms): 1,535 to 3,138 s each on 32 vCPUs (AMD EPYC).", "r²SCAN relaxation and search for lower states of the perfect supercell, in the DFT code (128 atoms): 167 s on 32 vCPUs (Intel Xeon).", "r²SCAN relaxation and search for lower states, in the DFT code (128 atoms): 386 s on 32 vCPUs (AMD EPYC).", "RPBE relaxation and search for lower states of the perfect supercell, in the DFT code (128 atoms): 165 s on 32 vCPUs (Intel Xeon).", "RPBE relaxation and search for lower states, in the DFT code (128 atoms): 234 s on 32 vCPUs (AMD EPYC)."]}